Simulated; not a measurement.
{"material": "amorphous SiO₂/largely crystalline HfO₂ with an oxide layer of 75% Ta and 25% P", "family": "dipole layers between amorphous silica and largely crystalline hafnia", "design": {"dopant": "Ta", "codopant": "P", "share": 25}, "added_cations_1e14_per_cm2": {"P": 1.81, "Ta": 5.44}, "method": "Learned potentials made this structure. NEP89 quenched the two films, and PET-MAD relaxed them, and then, with every mass set to 25 u, melted the middle of the stack at 5000 K, held it at 3200 K for 4.5 ps, cooled it to 1400 K in 9 ps and then to 100 K, and relaxed it. r²SCAN at 500 eV (PAW, Γ point, dipole correction) then relaxed it for up to 12 steps, towards 0.12 eV/Å. Atoms tagged 0 stayed where the potentials put them, and those tagged 2 moved as one body. The undoped stacks' and crystalline oxides' values were calculated beforehand in the DFT code, with the same PAW files. A threshold shift is the vacuum step of a blank, which is the same stack with a layer of HfO₂, less this stack's. In trials with P alone, no chain of bonds joined the silica to the hafnia in 3 of 16 cells. The shift of such a cell is that of two separate faces with the oxide between them, and not of a bonded gate stack.", "check_against_measurements": "This method missed its check: for six elements, differences between mean shifts were 0.32 V off, where 0.25 was allowed and predicting no change gives 0.44. That supports a large change's direction, and not its size. The other quantities are unchecked.", "limits": "There is no silicon channel, gate metal or fixed charge, and the layer was put at the interface by hand. The potentials have no explicit long-range electrostatics. PET-MAD's energies favour large dipoles more than r²SCAN's do, so it probably exaggerates differences between layers. The slab's free faces can set its gap. The melt's height is fixed by an assumed volume for each oxide, which the added thickness mostly repeats.", "note": "This is one small glass. Its step scatters from glass to glass by 0.6 to 1.2 V, depending on the layer, so only the mean of many is a prediction. A state's shares are as the DFT code divides it among the atoms, and another division would give other shares.", "zero_of_the_shifts": "The blank only adds HfO₂ to HfO₂, which should shift nothing, yet its vacuum step lies 0.26 ± 0.05 V from that of the stack with no layer, for an unknown cause. So the zero of these shifts is unsure by about that much, and those from the blank were mostly more negative than the measured ones. This layer's mean shift is negative from the blank and positive from the stack with no layer, so the calculation doesn't show which way it moves a threshold.", "threshold_shift_of_all_cells_V": {"mean": -0.209, "standard_error": 0.077, "cells": 125, "mean_from_the_stack_with_no_layer": 0.042}, "r2SCAN": {"vacuum_step_hafnia_less_silica_eV": -1.747, "slab_gap_eV": 3.954, "highest_filled_state_shares": {"Si": 0.0, "O": 0.94, "Hf": 0.05, "Ta": 0.0, "P": 0.0}, "lowest_empty_state_shares": {"Si": 0.0, "O": 0.34, "Hf": 0.14, "Ta": 0.51, "P": 0.0}, "threshold_shift_V": 1.126, "largest_force_left_eV_per_angstrom": 0.104, "dopants": {"P": {"effective_coordination_number": 3.96, "oxygen_bond_angstrom": 1.532, "share_of_its_oxygens_on_Si": 0.0, "share_of_its_oxygens_on_Hf": 0.62}, "Ta": {"effective_coordination_number": 4.8, "oxygen_bond_angstrom": 1.934, "share_of_its_oxygens_on_Si": 0.27, "share_of_its_oxygens_on_Hf": 0.6}}, "Si_O_Si_bridges": 41, "oxygens_on_one_Si": 14, "O_O_bonds": 0}, "structure_from_the_learned_potentials": {"cell_angstrom": [10.5, 10.5, 30.0], "elements": "Si O O Si Si O O O O Si O O O Si O Si O Si O O O O Si O Si Si Si Si O O Si O O O Si Si Si Si O O O O Si O O O Si O O O O O O O O Si O O O O O O O O O Si O Si O Si O Si O O O Hf O O Hf O Hf Hf Hf O O Hf Hf O Hf O O O Hf O Hf O O O O O Hf Hf O O Hf O Hf O O O O O O Hf Hf O O Hf O O O O O Hf O Hf O O O Hf O Hf O O O Hf Hf O O Hf O O O O O Ta O O P O O O O Ta O Ta Ta O O O Ta O Ta O O O O O O O O P", "tags": "0111101011101010110111000111001100110100100001010011111111011110001000012122112121212112222112111121222122111121111221221211222222122112121121211111111111111111111111111111", "positions_angstrom": [[6.169, 8.598, 8.503], [2.789, 0.947, 14.406], [10.404, 3.288, 9.634], [8.444, 2.329, 11.447], [8.245, 7.751, 17.573], [3.147, 6.063, 6.744], [2.042, 6.62, 13.273], [7.966, 6.501, 6.0], [5.587, 7.981, 9.895], [8.155, 7.544, 12.474], [9.524, 4.204, 15.864], [3.481, 0.656, 8.164], [7.124, 3.157, 10.986], [1.668, 5.991, 7.434], [6.548, 7.845, 12.452], [1.436, 3.488, 6.135], [2.952, 0.06, 18.878], [3.343, 0.23, 13.071], [7.749, 8.847, 8.694], [1.209, 4.78, 14.728], [5.044, 1.186, 10.172], [1.801, 7.935, 11.091], [9.06, 3.06, 6.48], [9.16, 4.525, 7.125], [2.323, 1.757, 8.351], [0.171, 4.18, 10.995], [6.025, 4.084, 11.721], [0.875, 7.145, 10.075], [2.502, 4.258, 5.122], [5.231, 5.897, 5.344], [8.849, 7.885, 9.413], [8.464, 6.257, 13.416], [0.892, 1.212, 8.873], [1.892, 6.64, 8.914], [5.613, 7.166, 11.31], [0.604, 4.223, 16.104], [6.396, 6.218, 6.488], [2.717, 7.762, 12.372], [6.425, 4.864, 7.425], [9.197, 1.808, 7.514], [7.407, 0.555, 14.968], [5.918, 7.503, 7.343], [6.14, 3.351, 6.848], [2.119, 2.193, 6.799], [5.834, 2.175, 7.918], [2.922, 2.692, 9.564], [3.899, 4.96, 5.771], [4.148, 7.21, 11.938], [10.445, 3.09, 5.54], [4.702, 3.563, 6.099], [8.96, 8.828, 13.038], [2.757, 9.233, 13.034], [0.134, 5.785, 10.621], [9.498, 3.504, 11.917], [6.02, 5.593, 11.127], [3.873, 2.149, 10.787], [4.561, 3.424, 11.472], [8.853, 1.317, 10.171], [7.493, 2.953, 5.965], [1.488, 4.217, 12.058], [8.368, 7.326, 10.854], [10.368, 8.382, 9.675], [4.966, 0.094, 13.325], [9.209, 6.753, 8.332], [0.376, 6.528, 6.513], [5.028, 0.92, 8.582], [8.242, 1.304, 12.638], [9.854, 1.72, 8.996], [5.696, 10.062, 8.082], [9.309, 6.097, 6.883], [1.32, 4.409, 7.494], [2.054, 5.004, 13.392], [7.266, 10.177, 23.061], [6.887, 7.719, 18.487], [2.012, 2.441, 24.826], [5.516, 3.813, 23.351], [4.969, 0.906, 20.837], [10.467, 10.25, 19.736], [3.768, 6.396, 24.454], [8.329, 6.151, 20.223], [2.016, 3.811, 23.353], [0.285, 1.41, 20.891], [9.015, 9.063, 23.354], [7.515, 10.211, 19.316], [5.519, 5.251, 24.877], [7.121, 0.873, 20.933], [0.197, 8.297, 20.415], [7.264, 7.651, 22.869], [0.268, 6.398, 24.454], [0.263, 7.65, 22.869], [9.016, 7.692, 24.827], [5.624, 8.984, 21.3], [9.489, 10.311, 17.891], [5.518, 0.001, 24.876], [3.877, 5.769, 21.014], [0.929, 0.536, 17.644], [8.913, 8.654, 21.26], [8.922, 3.954, 21.227], [2.013, 7.691, 24.829], [8.4, 4.234, 18.561], [2.015, 9.062, 23.355], [7.268, 6.398, 24.453], [3.761, 7.65, 22.87], [6.988, 3.594, 16.043], [0.266, 1.148, 24.451], [0.266, 10.176, 23.063], [10.025, 4.682, 19.666], [5.823, 6.198, 20.803], [2.277, 1.064, 21.119], [5.247, 9.593, 16.16], [0.262, 2.399, 22.867], [5.87, 4.278, 18.452], [2.505, 4.137, 21.204], [8.024, 5.322, 15.118], [7.186, 7.755, 20.594], [9.016, 0.001, 24.877], [3.759, 2.399, 22.868], [7.09, 4.501, 20.355], [0.268, 4.927, 23.064], [2.017, 0.0, 24.878], [9.504, 8.203, 18.496], [5.513, 2.443, 24.822], [3.228, 7.28, 19.913], [3.762, 9.702, 20.577], [2.019, 5.25, 24.878], [3.766, 1.149, 24.452], [9.013, 2.443, 24.823], [3.766, 4.926, 23.063], [5.514, 7.692, 24.825], [9.016, 3.813, 23.351], [7.074, 2.447, 19.737], [7.267, 1.149, 24.45], [3.765, 10.175, 23.064], [0.397, 2.925, 19.679], [0.277, 1.093, 13.886], [5.515, 9.063, 23.352], [3.631, 2.442, 20.731], [7.261, 2.402, 22.866], [5.234, 3.849, 21.222], [9.059, 0.064, 13.935], [9.017, 5.251, 24.877], [8.953, 1.005, 21.472], [7.267, 4.928, 23.061], [0.645, 6.39, 19.818], [7.93, 9.228, 16.877], [5.604, 0.571, 15.028], [4.967, 2.294, 15.119], [4.861, 9.187, 18.928], [2.076, 9.976, 17.811], [6.309, 4.04, 13.332], [8.488, 6.627, 16.508], [1.925, 8.982, 21.26], [6.019, 5.789, 15.244], [6.172, 9.739, 17.837], [3.583, 4.56, 13.812], [2.266, 6.604, 18.241], [7.39, 2.759, 17.686], [2.532, 9.955, 16.363], [3.592, 5.14, 18.928], [4.099, 4.218, 16.663], [1.21, 0.92, 15.499], [8.86, 1.662, 17.558], [5.096, 4.23, 14.871], [1.024, 5.119, 17.464], [1.551, 8.576, 18.298], [3.192, 6.983, 16.843], [3.899, 2.726, 18.705], [6.178, 1.17, 17.44], [3.046, 1.189, 11.807], [1.163, 2.668, 16.19], [10.096, 10.233, 15.822], [4.38, 4.044, 18.131]]}, "structure_after_r2SCAN": {"cell_angstrom": [10.5, 10.5, 30.0], "elements": "Si O O Si Si O O O O Si O O O Si O Si O Si O O O O Si O Si Si Si Si O O Si O O O Si Si Si Si O O O O Si O O O Si O O O O O O O O Si O O O O O O O O O Si O Si O Si O Si O O O Hf O O Hf O Hf Hf Hf O O Hf Hf O Hf O O O Hf O Hf O O O O O Hf Hf O O Hf O Hf O O O O O O Hf Hf O O Hf O O O O O Hf O Hf O O O Hf O Hf O O O Hf Hf O O Hf O O O O O Ta O O P O O O O Ta O Ta Ta O O O Ta O Ta O O O O O O O O P", "tags": "0111101011101010110111000111001100110100100001010011111111011110001000012122112121212112222112111121222122111121111221221211222222122112121121211111111111111111111111111111", "positions_angstrom": [[6.169, 8.598, 8.503], [2.519, 0.965, 14.404], [10.381, 3.29, 9.599], [8.284, 2.425, 11.359], [7.764, 7.564, 17.372], [3.147, 6.063, 6.744], [1.787, 6.666, 13.193], [7.966, 6.501, 6.0], [5.5, 8.029, 9.884], [8.059, 7.547, 12.382], [9.173, 4.071, 15.544], [3.481, 0.656, 8.164], [6.988, 3.303, 10.909], [1.668, 5.991, 7.434], [6.474, 7.902, 12.399], [1.436, 3.488, 6.135], [2.424, -0.067, 18.777], [3.057, 0.247, 13.048], [7.749, 8.847, 8.694], [0.99, 4.775, 14.674], [4.992, 1.187, 10.182], [1.805, 7.971, 10.994], [9.06, 3.06, 6.48], [9.16, 4.525, 7.125], [2.323, 1.757, 8.351], [0.067, 4.209, 10.942], [5.881, 4.16, 11.718], [0.845, 7.163, 10.036], [2.502, 4.258, 5.122], [5.231, 5.897, 5.344], [8.818, 7.864, 9.406], [8.333, 6.288, 13.356], [0.892, 1.212, 8.873], [1.892, 6.64, 8.914], [5.445, 7.261, 11.324], [0.22, 4.149, 15.929], [6.396, 6.218, 6.488], [2.535, 7.836, 12.385], [6.425, 4.864, 7.425], [9.197, 1.808, 7.514], [7.096, 0.406, 14.782], [5.918, 7.503, 7.343], [6.14, 3.351, 6.848], [2.119, 2.193, 6.799], [5.834, 2.175, 7.918], [2.915, 2.716, 9.543], [3.899, 4.96, 5.771], [4.046, 7.433, 12.082], [10.445, 3.09, 5.54], [4.702, 3.563, 6.099], [8.891, 8.848, 12.849], [2.356, 9.297, 13.05], [0.086, 5.815, 10.576], [9.345, 3.583, 11.832], [5.736, 5.663, 11.134], [3.805, 2.132, 10.794], [4.469, 3.376, 11.558], [8.773, 1.39, 10.133], [7.493, 2.953, 5.965], [1.339, 4.212, 12.028], [8.279, 7.242, 10.792], [10.314, 8.4, 9.691], [4.657, -0.001, 13.259], [9.209, 6.753, 8.332], [0.376, 6.528, 6.513], [5.028, 0.92, 8.582], [7.988, 1.416, 12.547], [9.854, 1.72, 8.996], [5.696, 10.062, 8.082], [9.309, 6.097, 6.883], [1.32, 4.409, 7.494], [1.825, 5.056, 13.341], [6.608, 10.0, 22.881], [6.362, 7.529, 18.244], [1.354, 2.265, 24.646], [4.858, 3.636, 23.171], [4.302, 0.699, 20.677], [9.839, 10.131, 19.549], [3.11, 6.22, 24.274], [7.728, 5.97, 20.075], [1.358, 3.635, 23.174], [-0.416, 1.301, 20.701], [8.357, 8.886, 23.174], [6.889, 10.048, 19.1], [4.861, 5.075, 24.697], [6.468, 0.641, 20.736], [-0.437, 8.179, 20.241], [6.606, 7.474, 22.69], [-0.39, 6.222, 24.274], [-0.395, 7.474, 22.689], [8.358, 7.516, 24.647], [5.042, 8.817, 21.112], [8.984, 10.164, 17.648], [4.86, -0.175, 24.697], [3.259, 5.578, 20.85], [0.442, 0.447, 17.524], [8.257, 8.501, 21.077], [8.306, 3.761, 21.069], [1.355, 7.515, 24.649], [7.838, 4.056, 18.444], [1.357, 8.886, 23.175], [6.61, 6.221, 24.273], [3.103, 7.474, 22.69], [6.582, 3.488, 15.974], [-0.392, 0.972, 24.272], [-0.392, 9.999, 22.883], [9.435, 4.567, 19.542], [5.211, 6.021, 20.626], [1.539, 0.969, 20.994], [4.803, 9.436, 15.913], [-0.396, 2.223, 22.687], [5.295, 4.119, 18.321], [1.867, 3.974, 21.01], [7.674, 5.2, 14.871], [6.572, 7.565, 20.38], [8.358, -0.176, 24.697], [3.101, 2.223, 22.688], [6.475, 4.312, 20.217], [-0.39, 4.75, 22.884], [1.359, -0.176, 24.698], [8.948, 8.07, 18.364], [4.855, 2.266, 24.643], [2.684, 7.157, 19.776], [3.18, 9.411, 20.376], [1.361, 5.073, 24.699], [3.108, 0.972, 24.272], [8.355, 2.266, 24.643], [3.108, 4.75, 22.884], [4.856, 7.516, 24.645], [8.358, 3.637, 23.171], [6.434, 2.254, 19.576], [6.609, 0.973, 24.27], [3.107, 9.999, 22.884], [-0.23, 2.806, 19.489], [0.013, 1.079, 13.756], [4.857, 8.887, 23.173], [2.962, 2.222, 20.543], [6.603, 2.226, 22.687], [4.576, 3.678, 21.042], [8.783, 0.07, 13.747], [8.359, 5.075, 24.697], [8.276, 0.808, 21.331], [6.609, 4.752, 22.881], [0.066, 6.282, 19.666], [7.458, 9.032, 16.659], [5.311, 0.531, 14.949], [4.743, 2.297, 14.764], [4.293, 8.966, 18.695], [1.553, 9.865, 17.69], [6.219, 4.189, 13.332], [8.143, 6.417, 16.384], [1.302, 8.833, 21.081], [5.716, 5.755, 15.278], [5.631, 9.472, 17.606], [3.368, 4.673, 13.709], [1.7, 6.492, 18.084], [6.856, 2.582, 17.578], [2.066, 9.834, 16.263], [3.021, 5.014, 18.742], [3.609, 4.068, 16.483], [0.868, 0.875, 15.391], [8.343, 1.511, 17.442], [4.788, 4.226, 14.824], [0.492, 5.027, 17.331], [0.992, 8.475, 18.151], [2.596, 6.859, 16.669], [3.294, 2.595, 18.521], [5.657, 0.98, 17.126], [2.871, 1.209, 11.76], [0.782, 2.61, 16.098], [9.692, 10.194, 15.641], [3.814, 3.906, 17.969]]}, "run_times": ["melt and quench of 2 cells with the learned potential PET-MAD, 64 runs (172 atoms): 3,131 to 8,071 s each on 4 vCPUs (AMD EPYC).", "r²SCAN relaxation, 128 runs (172 atoms): 114 to 1,486 s each on 16 vCPUs (AMD EPYC, Intel Xeon).", "HSE06 single point, 4 runs (172 atoms): 612 to 1,026 s each on 16 vCPUs (AMD EPYC, Intel Xeon)."]}